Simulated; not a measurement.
{"fragment": "cyclo[CH(SiH3)CHCHCHCH]", "formula": "SiC5H8", "face": "δ-Ni₂Si(100)", "about": "Part of a network of reactions for the thermal atomic layer deposition of Ni2Si on itself. The slab was cut from the crystal at rev-vdW-DF2's lattice (a = 5.016, b = 3.715, c = 7.040 Å), and is 6.9 Å thick, with its lowest 44% of atoms held and Ni outermost. In rev-vdW-DF2 it had the lowest surface energy, by only 1 to 3%, of 57 endings of 9 low-index faces that aren't polar, each in its smallest cell, at chemical potentials midway between those of the film's equilibria with its two neighbouring solids. In rev-vdW-DF2's tests of this slab with Cl, CO and an adatom, a finer k-mesh than the energies' moved an energy of adsorption by up to 0.007 eV (0.5%), a wider cell (where the site was the same) by 0.009 eV (0.7%), and more held layers by 0.07 eV (5.0%), where the percentages are of those energies' mean size. The film is taken to be this form of the crystal, though it may grow in another, or be amorphous.", "method": "Plane-wave PAW DFT. rev-vdW-DF2 made the structures and vibrations, from starts that learned potentials proposed, and r²SCAN+rVV10, optB88-vdW and RPBE are single points on those structures. optB88-vdW is close kin to rev-vdW-DF2, so their agreement shows little, and RPBE has no dispersion, so it binds large fragments too weakly. A star marks what is adsorbed. Each fragment is alone in its cell on a clean face, where a film that grows is crowded and rough. Energies are electronic, with no zero-point energy unless they say so. The slab is Ni48Si24, with its lowest 32 atoms held, in a cell of 1.05 nm² by 25 Å, with a dipole correction. Its k-mesh is 2×2 shifted for structures and 3×3 for energies, which are extrapolated from a Gaussian smearing of 0.2 eV. Each energy had a search for lower electronic states. rev-vdW-DF2's also tested for a magnet, and the other methods have spin only where it found one. Free molecules and solids were relaxed in rev-vdW-DF2 too, in cells and meshes of their own, and each method has one cutoff for them and the slab. Atoms count as bonded within 1.22 times the sum of their covalent radii plus 0.1 Å, and hollows of different stacking aren't told apart. Wavenumbers are with the slab held still, so by the reduced mass the stretch of a bond to one of its atoms is too low, by up to about half where that atom is much the lighter.", "search": "The learned potential PET-MAD relaxed 112 starts, which were made by bringing the free molecule down onto the face, and as that could put its centre on the slab, 72 more that were docked. It then tried 96 changes to the lowest. Another learned potential relaxed 144 more starts. DFT relaxed 3 of the proposed structures.", "known_errors": ["Against 9 binding energies of H, O and small molecules on Ru, Rh and Ir, derived from measurements, the mean absolute error was 0.33 eV (29% of the mean size) in rev-vdW-DF2, 0.49 (43%) in r²SCAN+rVV10, 0.33 (29%) in optB88-vdW and 0.29 (25%) in RPBE. In rev-vdW-DF2, all of them were too strong. RPBE's error is mostly that of NH₃ and two alkanes, which it binds too weakly or not at all. In rev-vdW-DF2, 7 differences between them of over 0.2 eV (0.61 on average) were 25% off, and 100% had the right sign. So rev-vdW-DF2 missed our pass mark (0.2 eV and 25%, with differences under 50% off and 85% right in sign). Trends between faces are barely tested. No measured case had a halogen, a precursor or a large ligand, or was on Mo or a compound.", "A random 75 early fragments were searched again, about three times as hard and from another seed. In rev-vdW-DF2 that found a state over 0.1 eV lower (3% of a mean formation energy) in 6 of them, by at most 0.8 eV. The larger ones among them had had about 50 to 65 starts on PET-MAD, where later ones have 112."], "first_starts_that_became_something_else_on_PET-MAD": {"cyclo[CH(SiH2)CHCHCHCH]* + H*": 16}, "adsorption_energy_eV": {"reaction": "cyclo[CH(SiH3)CHCHCHCH](g) → cyclo[CH(SiH3)CHCHCHCH]*", "rev-vdW-DF2": -3.08, "r²SCAN+rVV10": -3.48, "optB88-vdW": -2.86, "RPBE": -1.58, "range": "1.90 eV, 69% of their mean size (0.62 eV without RPBE)", "signs": "agree"}, "formation_energy_eV": {"reaction": "SiH4(g) + 5 CH4(g) → cyclo[CH(SiH3)CHCHCHCH]* + 8 H2(g)", "rev-vdW-DF2": 2.91, "r²SCAN+rVV10": 3.28, "optB88-vdW": 3.11, "RPBE": 5.09, "range": "2.18 eV, 61% of their mean size (0.37 eV without RPBE)", "signs": "agree"}, "desorption": {"about": "Whole, by detailed balance with an ideal gas, assuming that every collision sticks with no barrier, on 15 sites a nm². It may react sooner. The adsorbate's atoms vibrate harmonically on a rigid slab, with imaginary modes and those under 50 cm⁻¹ raised to that, which understates the entropy of what is loosely bound.", "°C": [200, 300, 400], "rev-vdW-DF2_zero_point_change_on_adsorbing_eV": -0.02, "free_energy_of_adsorption_at_10_Pa_eV": {"rev-vdW-DF2": [-1.6, -1.29, -0.98], "r²SCAN+rVV10": [-2.01, -1.69, -1.38], "optB88-vdW": [-1.38, -1.07, -0.76], "RPBE": [-0.1, 0.21, 0.52]}, "log10_rate_constant_per_s": {"rev-vdW-DF2": [-13.2, -7.5, -3.5], "r²SCAN+rVV10": [-17.5, -11.0, -6.5], "optB88-vdW": [-10.8, -5.5, -1.8], "RPBE": [2.8, 5.7, 7.7], "range": [20.3, 16.7, 14.2], "range_without_RPBE": [6.7, 5.5, 4.7]}}, "in_rev-vdW-DF2": {"bonded": "Si to 2 Ni; H to 1 Ni (×2); C to 1 Ni (×4)", "bonds_to_the_slab_Å": {"Si1–Ni(s)": [2.24, 2.31], "H2–Ni(s)": [1.56], "H4–Ni(s)": [1.56], "C7–Ni(s)": [2.14], "C9–Ni(s)": [2.12], "C11–Ni(s)": [2.07], "C13–Ni(s)": [2.12]}, "own_bonds_Å": {"Si1–H2": 1.74, "Si1–H3": 1.5, "Si1–H4": 1.78, "Si1–C5": 1.91, "C5–C7": 1.52, "C7–C9": 1.41, "C9–C11": 1.48, "C5–C13": 1.52, "C11–C13": 1.41}, "bader_charge_e": -0.13, "bader_charges_e": {"Si1": 2.1, "C5": -0.61, "C7": -0.1, "C9": -0.11, "C11": -0.12, "C13": -0.11}, "work_function_eV": {"clean": 4.95, "with_it": 4.27}, "d_band_centre_of_the_bonded_atoms_when_clean_eV": -1.48, "largest_move_of_a_slab_atom_Å": 0.49, "wavenumbers_cm-1": "113 117 160 240 249 295 311 357 403 458 493 558 612 637 729 744 760 771 806 854 868 879 927 964 975 996 1043 1050 1084 1144 1232 1316 1350 1405 1633 1652 2119 2825 3086 3093 3103 3111", "poses_and_their_eV_above_it_on_the_structures_mesh": [["Si to 2 Ni; H to 1 Ni (×2); C to 1 Ni (×4)", 0.0], ["Si to 2 Ni and 1 Si; H to 1 Ni (×2); C to 1 Ni (×4)", 0.42], ["Si to 2 Ni; H to 1 Ni (×2); C to 1 Ni (×2)", 0.42]], "structure_Å": "Si1 0.00 0.00 1.69; H2 -1.00 -1.42 1.59; H3 0.81 -0.47 2.86; H4 1.30 1.07 1.12; C5 -1.27 1.28 2.32; H6 -1.10 1.30 3.42; C7 -1.16 2.72 1.86; H8 -0.26 3.31 2.06; C9 -2.45 3.26 1.75; H10 -2.70 4.32 1.81; C11 -3.44 2.19 1.94; H12 -4.49 2.37 2.16; C13 -2.75 0.97 2.13; H14 -3.20 0.07 2.52; Ni(s) 1.01 0.53 -0.31; Ni(s) -0.73 -1.35 0.06; Ni(s) -1.65 3.05 -0.20; Ni(s) -3.40 1.19 0.12"}, "run_times": ["a search for a fragment's poses with the learned potential PET-MAD (86 atoms): 982 s on 16 vCPUs (Intel Xeon).", "relaxations with a learned potential, and not DFT (86 atoms): 24 s on one shared H100.", "rev-vdW-DF2 relaxation of a slab, 4 runs (72 to 86 atoms): 23 to 167 s each on 16 vCPUs (AMD EPYC, Intel Xeon).", "rev-vdW-DF2 single point on a slab, with a search for lower electronic states, 3 runs (72 to 86 atoms): 17 to 242 s each on 16 vCPUs (AMD EPYC).", "r²SCAN+rVV10 single point on a slab, with a search for lower electronic states, 2 runs (72 to 86 atoms): 100 to 278 s each on 16 vCPUs (AMD EPYC, Intel Xeon).", "optB88-vdW single point on a slab, with a search for lower electronic states, 2 runs (72 to 86 atoms): 37 to 64 s each on 16 vCPUs (AMD EPYC).", "RPBE single point on a slab, with a search for lower electronic states, 2 runs (72 to 86 atoms): 30 to 91 s each on 16 vCPUs (AMD EPYC, Intel Xeon).", "rev-vdW-DF2 force constants of an adsorbate by finite differences in the DFT code, 3 runs (86 atoms): 358 to 1,034 s each on 16 vCPUs (AMD EPYC, Intel Xeon)."]}